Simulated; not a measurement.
{"formula": "Eu2CuO4", "space_group": "I4/mmm", "property": "orbital make-up of the electronic states", "method": {"name": "r²SCAN+U (U = 3 eV on Cu), with Löwdin's projections of the states", "program": "our DFT code", "known_error": "In our tests on eleven compounds of Cr to Ni, VASP's U, which acts on other orbitals than our DFT code's, gave the d states 1 to 9 points more of the valence edge, in one made the lowest empty state another band's, and moved the d states' centre up by up to 0.4 eV and the anion's p down by up to 0.6 in the five where those were compared, while another choice of orbitals often changes a share by 10 to 60% of itself."}, "notes": ["Our DFT code projects the states on free atoms' orbitals, made orthogonal by Löwdin's method, and our own script averages over energy, so counts and shares are approximate.", "A shell's centre is the mean energy of the middle 80% of its filled states, over all its element's atoms, and its marks are the means around their 10% and 90% points. Its count includes its share of the bonds, so a formally empty shell has one too.", "What a shell has below the lowest energy that is counted, as in the 2s bands of N, O and F, is left out, so its count can be short.", "Energies are from the valence-band top, and states are counted down to −12 eV. A shell may have gaps between its marks, so its centre is a mean and needn't be a level. Weight in a distant band can pull a mark far out, and the centre too.", "The U lowers the filled states of the shell that it acts on and raises the empty ones, so these figures depend on its size.", "The shares of the highest filled and the lowest empty state are means over any states that are degenerate with them. Those within 0.3 eV can differ, since a flatter band nearby can outweigh that state.", "The rest of the states lies in shells that aren't named, such as most elements' outer s, or in no orbital, as between the atoms. Most metals' empty p shells aren't projected on, so their neighbours' counts and shares take in part of that weight.", "The d shell of Eu is wide enough to take in part of the neighbours' states, so its weight in the filled states can be too high.", "These states are calculated without spin–orbit coupling, which would split Eu 4f.", "The remaining notes are on the crystal's structure and ground state.", "r²SCAN puts Eu's filled 4f levels too high, which narrows the gap of a compound of divalent Eu or closes it, and its volume can be 5% too small. It also binds trivalent Eu too weakly, by about 0.6 eV for each Eu atom beyond its usual error, in our test against measurement.", "Beside the open 4f shell of trivalent Ce, Eu or Yb, the gap in r²SCAN+U usually opens at the 4f levels, and was 4 to 8 times too narrow in our tests on five oxides.", "r²SCAN+U can choose the wrong magnetic order, or give one to a crystal that really has none."], "caution": "The crystal's structure or ground state is in some doubt; see the notes after the results.", "values": {"filled_shells": {"Eu 5d": {"electrons_per_atom": 1.2, "centre_eV": -2.97, "lower_mark_eV": -4.8, "upper_mark_eV": -1.5}, "Eu 4f": {"electrons_per_atom": 6.2, "centre_eV": -1.04, "lower_mark_eV": -1.9, "upper_mark_eV": -0.4}, "Cu 3d": {"electrons_per_atom": 9.2, "centre_eV": -4.38, "lower_mark_eV": -6.0, "upper_mark_eV": -2.2}, "O 2p": {"electrons_per_atom": 4.9, "centre_eV": -2.52, "lower_mark_eV": -5.1, "upper_mark_eV": -1.0}}, "shares_within_0.3_eV_of_the_valence_band_top_percent": {"Eu 4f": 61, "O 2p": 35, "Eu 5d": 1, "the rest": 2}, "shares_within_0.3_eV_of_the_conduction_band_bottom_percent": {"Eu 4f": 78, "O 2p": 14, "Cu 3d": 4, "Eu 5d": 1, "the rest": 3}, "shares_of_the_highest_filled_state_percent": {"O 2p": 50, "Eu 4f": 47, "Eu 5d": 1, "Cu 3d": 1, "the rest": 2}, "shares_of_the_lowest_empty_state_percent": {"Cu 3d": 68, "O 2p": 12, "Eu 4f": 1, "Eu 5d": 1, "the rest": 18}}, "structure": {"cell": {"a": 3.893, "c": 11.911}, "sites": [["Eu", "4e", 0, 0, 0.3516], ["Cu", "2a", 0, 0, 0], ["O", "4c", 0, 0.5, 0], ["O", "4d", 0, 0.5, 0.25]], "relaxed_in": "r²SCAN+U (U = 3 eV on Cu)", "starting_structure": "a calculated one from the Materials Project"}, "ground_state": {"method": "r²SCAN+U", "program": "our DFT code", "energy_above_hull_meV_per_atom": 0, "magnetic_order": "antiferromagnetic"}, "notes_on_the_results": {"notes": ["The remaining notes are on the crystal's structure and ground state.", "Its Eu has a moment of about 6 μB, which marks it as trivalent, or nearly so. The real trivalent ion has no moment in its ground state, since its orbital moment, which is left out here, cancels its spin. r²SCAN+U also puts its one empty majority-spin 4f level at or just above the Fermi level, which closes any real gap or makes it far too narrow.", "The electrons with a U may settle in several states, and this is the lowest that a search found in this cell."]}, "run_times": {"this_property": ["Our DFT code, r²SCAN+U single point with density of states (14 atoms, 6×6×6 k-mesh, 1,210-point k-mesh for the density of states, spin-polarised): 66 s on 16 vCPUs (AMD EPYC)."]}}